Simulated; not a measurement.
{"formula": "NH4MgPO4·6H2O", "space_group": "Pmn2_1", "property": "point defect", "of": {"defect": "Li on Mg's site"}, "method": {"name": "r²SCAN+rVV10 supercell at one k-point, searched from several starting structures in PBEsol, corrected for its size, and set against HSE06's band edges", "program": "VASP 6.6.1, with our DFT code for the band edges and the permittivity, and pydefect 0.10.1 for the correction", "known_error": "Twenty-four acceptors' levels were 0.26 eV from measured ones on average, and mostly too deep, and localised holes were up to 0.8 eV too deep; formation energies were 0.5 eV off for Schottky and Frenkel pairs, nearly all in halides, and a like calculation of neutral oxygen vacancies was 0.8 eV off."}, "notes": ["Charges from +1 to −1 were calculated, in a supercell of 116 atoms whose images lie 9.2 Å apart. There, at one mean-value k-point, away from Γ, VASP relaxed twelve defect structures with PBEsol, and then, with r²SCAN+rVV10, the best at each charge that the defect held. A relaxation stops, often at its first step in the second functional, once it is predicted to gain under 4 meV more in the first or 8 meV in the second, and that gain is counted. One that runs out of steps may have up to 50 meV left. The size correction (after Kumagai and Oba) uses a static permittivity of 5.4 to 6.9 by axis.", "The remaining notes are on the crystal's structure and ground state.", "In a crystal of molecules, the gap in r²SCAN+rVV10 was typically 35 to 45% narrower than by G₀W₀ in our tests."], "caution": "Some of these results are doubtful; see the notes after them.", "values": {"host_band_gap_eV": 6.72, "stable_charges": [0, -1], "further_charges_may_be_stable": true, "transition_levels": [{"charges": "0/-1", "above_valence_band_eV": 2.29, "below_conduction_band_eV": 4.43, "kind": "hole localised at the defect"}], "formation_energy_with_fermi_level_at_valence_band_top_eV": {"+1": 1.99, "0": 1.94, "-1": 4.23}, "formation_energy_with_fermi_level_in_mid_gap_eV": 0.87, "growth_for_these_energies": {"chemical_potentials_from_elements_at_0_K_eV": {"Li": -2.82, "Mg": -4.52}, "in_equilibrium_with": ["N₂ gas at 1000 K and 1 bar", "solid H₂O from the Materials Project", "solid Li₃PO₄ from the Materials Project", "solid (NH₄)₂Mg₃(HPO₄)₄·8H₂O from the Materials Project", "solid MgHPO₄·3H₂O from the Materials Project"]}, "unpaired_electrons": {"0": 1, "-1": 0}, "capture_of_a_carrier": {"charge_before": 0, "captures": "electron", "zero_phonon_line_eV": 4.43, "relaxation_energy_eV": 2.42, "mean_phonon_energy_meV": 151, "huang_rhys_factor": 16.0, "classical_barrier_to_nonradiative_capture_eV": 0.41, "emission_peak_if_radiative_eV": 2.0, "emission_width_at_300_K_eV": 1.43}}, "structure": {"cell": {"a": 6.902, "b": 6.049, "c": 11.128}, "sites": [["N", "2a", 0, 0.1217, 0.0003], ["H", "2a", 0, 0.1449, 0.0915], ["H", "2a", 0, 0.2709, 0.9529], ["H", "2a", 0, 0.678, 0.3959], ["H", "2a", 0, 0.7769, 0.5278], ["H", "4b", 0.1205, 0.0275, 0.9803], ["H", "4b", 0.1169, 0.5084, 0.2412], ["H", "4b", 0.1808, 0.877, 0.7166], ["H", "4b", 0.1798, 0.6673, 0.9331], ["H", "4b", 0.202, 0.2953, 0.5544], ["H", "4b", 0.2512, 0.1245, 0.7298], ["Mg", "2a", 0, 0.1289, 0.3613], ["P", "2a", 0, 0.499, 0.733], ["O", "2a", 0, 0.4469, 0.2819], ["O", "2a", 0, 0.5198, 0.8714], ["O", "2a", 0, 0.7314, 0.6752], ["O", "2a", 0, 0.8163, 0.4412], ["O", "4b", 0.1839, 0.3755, 0.6918], ["O", "4b", 0.2062, 0.0304, 0.2411], ["O", "4b", 0.2224, 0.235, 0.4718]], "relaxed_in": "r²SCAN+rVV10", "starting_structure": "a measured one from the Crystallography Open Database"}, "ground_state": {"method": "r²SCAN+rVV10", "program": "our DFT code", "energy_above_hull_meV_per_atom": 0, "magnetic_order": "none"}, "notes_on_the_results": {"notes": ["Aligned by the mean electrostatic potential, HSE06's valence-band top lies 0.79 eV below r²SCAN+rVV10's, and its conduction-band bottom 0.51 eV above r²SCAN+rVV10's, whose gap is 5.42 eV with the supercell's settings. Unless it is said below, a deep level stays put while those edges move, so its depth changes by that edge's shift.", "At the level (0/−1) the hole is localised on a single O (one with 2 H and 1 Li neighbours). Its energy is taken from the orbital that it empties, in the distorted cell with that orbital filled, since r²SCAN would spread it out, and moves with the valence-band top from r²SCAN to HSE06. It isn't known whether the defect can turn positive, since no starting structure put a second hole into the first one's distortion.", "At a charge of −1, it has 6 O at 2.04 to 2.25 Å, where Mg had 6 O at 2.04 to 2.12 Å. At a charge of 0 the defect has the localised hole. 94% of its orbital is on one O. The O's 2 bonds to H, of 0.98 Å, lengthen by between 0.03 and 0.49 Å, and its bond to Li, of 2.04 Å, lengthens by 0.14 Å. A bond forms between one H and one O, which close from 1.68 to 1.03 Å.", "At a charge of +1 it or the atoms near it can rearrange, but the best such structure that was found misses being stable by 0.05 eV where it comes nearest: it has 6 O at 1.95 to 2.38 Å, where Mg had 6 O at 2.04 to 2.12 Å, and lies 0.3 Å off the site, and one O atom has moved 1.2 Å off its site, and two O have formed a bond of 1.46 Å.", "By these energies the crystal can't form from H₂, N₂ and O₂ at 1000 K and 1 bar (−0.71 eV for H, −1.03 eV for N and −1.10 eV for O), so the growth that needs the least of those gases is taken, whether or not it is the best.", "At a charge of 0 the defect can capture an electron from the conduction-band bottom, which frees 4.43 eV. The atoms then move, by 2.5 amu^½ Å in mass-weighted distance, and give 2.42 eV to phonons, so the emission peaks at 2.00 eV. Of that relaxation, 0.56 eV is the correction for the cell's size, mostly for the ions' polarisation beyond it. The motion and its forces are only those within the cell. By the forces that set off that motion, the phonons' mean energy is 151 meV, and so the Huang–Rhys factor is 16. That makes the band 1.43 eV wide at half its height in the cold, and 1.43 eV at 300 K. The two states' parabolas cross 0.41 eV up, which is the classical barrier to capture without light. Any error in HSE06's gap passes into these energies. Stiff modes rule the phonons' mean energy, so the Huang–Rhys factor is a lower bound. In our tests in GaN, this method's emission peaks were 0.15 to 0.9 eV too low.", "By this method a hole also traps itself in the perfect crystal, by 1.24 eV, so no more than the rest of its depth binds it to the defect.", "With the Fermi level less than 2.49 eV below the conduction-band bottom its energy is below zero, so it would form until it had pushed the Fermi level back.", "Only the nearest neighbours are listed, so longer bonds may be left out. HSE06 often makes so wide a gap too narrow, by a few tenths of an eV or, in the widest, by over 2 eV, so levels may lie further from one edge or both than is given, and one just inside the true gap may be missed. The edges' error also passes into the formation energies of charged states, and of those with a shallow or localised carrier."]}, "run_times": {"this_property": ["Our DFT code, r²SCAN single point (58 atoms, 24 k-points): 25 s on 4 vCPUs (AMD EPYC).", "Our DFT code, r²SCAN single point (58 atoms, 90 k-points): 10 s on 16 vCPUs (AMD EPYC).", "Our DFT code, r²SCAN single point with band energies, 3 runs (58 atoms): from 16 s (24 k-points, bands at 58 k-points) to 25 s (75 k-points, bands at 4 k-points) on 16 vCPUs, summing to 64 s.", "Our DFT code, HSE06 single point with band energies (58 atoms, 18 k-points, bands at 1 k-point): 94 s on 16 vCPUs (AMD EPYC).", "Our DFT code, r²SCAN DFPT Γ-point phonons, permittivity and Born charges with their ground state (58 atoms, 24 k-points, further k-points of its own for the field's response): 4.7 min on 16 vCPUs (Intel Xeon).", "pydefect, finite-size charge corrections, 21 runs: 2 to 3 s each on 4 vCPUs, summing to 48 s.", "Its runs, timed or not, include those on the perfect crystal, and any on an element, but not those behind its hull of competing phases."]}}